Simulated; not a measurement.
{"formula": "CaSb2F12", "space_group": "C2", "property": "large polarons", "method": {"name": "r²SCAN+rVV10, by Fröhlich's model and Feynman's solution of it, from the band masses, the Born charges and the vibrations at Γ, with the response to a field in r²SCAN", "program": "dft", "known_error": "In our tests on six simple semiconductors and halides, the electrons' coupling lay within 20% of the value that follows from measurements in five (listed by Devreese, arXiv:cond-mat/0004497) and was half of it in CuCl (whose measured phonon we took from memory), and holes, edges of d or f bands and compounds of Pb, Bi or Po weren't tested."}, "notes": ["Spin–orbit coupling is left out. Where an edge is made of the levels of Sb, other than s levels, it can change that carrier's mass severalfold, and the other values change with the mass.", "Masses are in electron masses, at the polar phonons' energy from each band edge, and α is the Fröhlich coupling. The model leaves out short-range forces, which can trap a carrier whatever its α.", "Here k is in the reciprocal vectors of the cell that is given.", "The remaining notes are on the crystal's structure and ground state.", "The gap of a halide in r²SCAN+rVV10 is typically 25 to 35% too narrow, by our tests."], "caution": "Some of these results are doubtful; see the notes after them.", "values": {"electron_frohlich_coupling": 4.21, "electron_polaron_binding_meV": 202, "electron_polaron_mass_m_e": 2.3, "hole_frohlich_coupling": null, "hole_polaron_binding_meV": null, "hole_polaron_mass_m_e": null, "mean_longitudinal_polar_phonon_meV": 45}, "structure": {"cell": {"a": 5.096, "b": 8.771, "c": 9.594, "beta": 100.69}, "sites": [["Ca", "2a", 0, 0, 0], ["Sb", "4c", 0.0962, 0.6661, 0.2765], ["F", "4c", 0.0956, 0.5188, 0.8573], ["F", "4c", 0.0995, 0.8121, 0.8574], ["F", "4c", 0.1589, 0.1678, 0.8576], ["F", "4c", 0.1881, 0.6643, 0.6269], ["F", "4c", 0.21, 0.0076, 0.6267], ["F", "4c", 0.2154, 0.3262, 0.6263]], "relaxed_in": "r²SCAN+rVV10", "starting_structure": "a guess, made by putting other elements into another crystal's structure, and relaxing or resizing it with learned potentials"}, "ground_state": {"method": "r²SCAN+rVV10", "program": "dft", "energy_above_hull_meV_per_atom": 7, "magnetic_order": "none"}, "notes_on_the_results": {"notes": ["ε∞ is 2.08 and ε₀ is 4.48, and 1/ε∞ − 1/ε₀, as a mean over directions, is 0.258. The longitudinal polar modes that screen most lie between 23 and 89 meV. One mean stands for them only roughly.", "Electrons, at Γ: the conductivity mass is 0.82, and α uses ⟨√m⟩² = 0.82. Summed over the polar modes, α is 4.21, and with a mean phonon of 45 meV the length √(ħ/2mω) is 10.1 Å. The polaron is bound by 202 meV, and its mass is 2.3.", "Holes, at the zone-boundary point k = (0, 1, 0): the conductivity mass is 11, and α uses ⟨√m⟩² = 25. Summed over the polar modes, α is 23.49, and with a mean phonon of 45 meV the length √(ħ/2mω) is 1.8 Å. The polaron is bound by 2770 meV, and its mass is 490000. With the band's anisotropy, the coupling is taken to add to the polaron's mass as α = 38.78 would in a round band. By direction and band, the masses run from about 4.0 to 200 or more, so one mass stands for them only roughly. The polaron's binding and mass are unsure, since so strongly coupled a carrier may well trap itself and hop, which a large polaron's model doesn't describe. None of these numbers for the holes counts as a value, since in r²SCAN+rVV10 another valley at a point near k = (0.23, 1, −0.46), or a flat stretch of the band, lies within 0.05 eV of their edge, and the model leaves that out.", "The remaining notes are on the crystal's structure and ground state.", "The crystal's relaxation began in space group P1 with 15 atoms in the primitive cell, and ended within 0.03 Å of the higher symmetry of space group C2.", "The crystal lies 7 meV per atom above another structure of this formula, one built by analogy with a form of MnSb₂F₁₂, in space group P-1."]}, "run_times": {"this_property": ["r²SCAN+rVV10 finite-difference Γ-point phonons with their ground state (15 atoms, 60 k-points): 5.4 min on 16 vCPUs (Intel Xeon).", "r²SCAN DFPT permittivity and Born charges with their ground state (15 atoms, 60 k-points, further k-points of its own for the field's response): 19 s on 16 vCPUs (Intel Xeon).", "r²SCAN+rVV10 single point with band energies, 5 runs (15 atoms, 60 k-points): from 7 s (bands at 15 k-points) to 53 s (bands at 189 k-points) on 16 vCPUs (Intel Xeon), summing to 2.2 min.", "Together these used 2.1 vCPU-hours."]}}